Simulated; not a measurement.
{"formula": "NpTiI6", "space_group": "P-31m", "property": "effective masses", "method": {"name": "r²SCAN+U+rVV10 without spin–orbit coupling or phonons, as the bare bands' conductivity masses, averaged over each edge's carriers at 300 K", "program": "The DFT code and BoltzTraP2 26.3.1", "known_error": "We have no test on magnets or on bands as narrow as its electrons', whose masses depend strongly on the functional and the U, and whose real carriers often hop as small polarons."}, "notes": ["A carrier's mass is the harmonic mean over directions.", "The distance to the next band is the least at one k-point, among the states within 0.1 eV of the edge.", "A density-of-states mass is that of one band with both spins which would hold as many carriers.", "The moments are held in their order, which a real crystal may have lost at 300 K. Another order, even of nearly the same energy, can halve or double a heavy mass.", "These masses can depend strongly on the U, and with the same U two codes differed by a quarter in one of our tests. Real carriers in such a crystal may hop as small polarons, which are left out.", "In reality an actinide's 5f bands are much changed by spin–orbit coupling and by correlation, which are left out, so the figures for any edge that is made of them are only a rough guide.", "Coordinates of k are in the reciprocal axes of the conventional cell.", "The remaining notes are on the crystal's structure and ground state.", "A partly filled 5f shell has several states in r²SCAN, and a calculation can end in one that is up to 0.1 eV per atom above the lowest, with another gap and another ranking of the magnetic orders.", "The ground state's moments on neptunium are the spins alone, without the orbital moments that spin–orbit coupling brings. The real moments on neptunium, and their order, may be quite different, or they may vanish.", "r²SCAN puts the filled 5f levels of neptunium too high and the empty ones too low, so the real gap may be much wider than r²SCAN's, as it was by 1.5 to 2 eV in our tests of three dioxides.", "With spin–orbit coupling a gap in r²SCAN+U+rVV10 is usually too narrow, so it needn't be nearer the real one than the gap without.", "r²SCAN+U+rVV10 can choose the wrong magnetic order, or give one to a crystal that really has none."], "caution": "Some of these results are doubtful; see the notes after them.", "structure": {"cell": {"a": 7.267, "c": 7.279}, "sites": [["Np", "1a", 0, 0, 0], ["Ti", "1b", 0, 0, 0.5], ["I", "6k", 0.3223, 0, 0.2781]], "relaxed_in": "r²SCAN+U+rVV10 (U = 1.4 eV on Ti)", "starting_structure": "a calculated one from the Alexandria database"}, "values": {"electron_mass_mₑ": 3.8, "electron_masses_by_direction_mₑ": {"in the ab plane": 6.6, "along c": 2.1}, "electron_density_of_states_mass_mₑ": 5.7, "effective_density_of_conduction_states_at_300_K_per_cm3": 3.4e+20, "conduction_bottom_at": "L", "distance_to_the_next_conduction_band_of_its_spin_eV": 0.0, "distance_to_the_conduction_bottom_of_the_other_spin_eV": 0.56, "hole_mass_mₑ": 2.1, "hole_masses_by_direction_mₑ": {"in the ab plane": 33, "along c": 0.72}, "hole_density_of_states_mass_mₑ": 2.9, "effective_density_of_valence_states_at_300_K_per_cm3": 1.3e+20, "valence_top_at": "Γ", "distance_to_the_next_valence_band_of_its_spin_eV": 0.17, "distance_to_the_valence_top_of_the_other_spin_eV": 0.81}, "ground_state": {"method": "r²SCAN+U+rVV10", "program": "dft", "energy_above_hull_meV_per_atom": 39, "magnetic_order": "ferrimagnetic", "kind_of_order_is_decided_in_this_method": false}, "notes_on_the_results": {"notes": ["HSE06 puts the conduction bottom near k = (0.32, 0.32, 0.46), so the electrons' masses may differ from these.", "The gap of these bands, 0.73 eV, is well under HSE06's, 1.94, so their edges may be other states than the real ones, or have other shapes.", "The remaining notes are on the crystal's structure and ground state.", "The crystal's relaxation began in space group C2/m with 8 atoms in the primitive cell, and ended within 0.03 Å of the higher symmetry of space group P-31m.", "The magnetic order is undecided, since the lowest states are too close to rank with confidence."]}, "run_times": {"this_property": ["r²SCAN+U+rVV10 single point with band energies, 5 runs (8 atoms, 128 k-points, spin-polarised): from 78 s (bands at 55 k-points) to 2.8 min (bands at 320 k-points) on 16 vCPUs (Intel Xeon), summing to 10 min.", "BoltzTraP2, band interpolation and Boltzmann transport (8 atoms, 6 bands, 578 irreducible k-points): 4 s on 4 vCPUs (AMD EPYC).", "Together these used 2.7 vCPU-hours."]}}